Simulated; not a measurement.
{"formula": "CuCrO2", "space_group": "R-3m", "property": "the elastic constants, and the bulk, shear and Young's moduli, in a hybrid", "method": {"name": "small strains in a hybrid, starting from the crystal as relaxed in r²SCAN0", "program": "dft", "run_in": "r²SCAN0", "as_run": ["The DFT code strained the relaxed crystal in r²SCAN0. Its stresses aren't corrected for its coarse k-mesh, since r²SCAN may not hold this insulator's state."], "by_quantity": ["bulk modulus: r²SCAN0, Hill's mean"], "in_general": "The crystal is strained slightly along each independent direction, in the hybrid that relaxed it and its own magnetic order. Each cell's atoms are relaxed on a coarse k-mesh, and r²SCAN's change of stress on a fine one corrects for that, except in a magnetic or correlated insulator, or where a strain nearly closes r²SCAN's gap. The moduli are Hill's means at 0 K. The DFT code relaxes the crystal and each strained cell's atoms, and gives the stresses. Our own scripts combine them and fit the constants."}, "caution": "Some of these results are doubtful; see the notes after them.", "values": {"bulk_modulus_in_GPa": 184, "shear_modulus_in_GPa": 64, "Young's_modulus_in_GPa": 171}, "structure": {"cell": {"a": 2.966, "c": 16.996}, "sites": [["Cu", "3a", 0, 0, 0], ["Cr", "3b", 0, 0, 0.5], ["O", "6c", 0, 0, 0.108]], "relaxed_in": "r²SCAN0", "starting_structure": "a measured one from the Crystallography Open Database"}, "notes_on_the_results": {"notes": ["The DFT code strained the relaxed crystal in r²SCAN0. Its stresses aren't corrected for its coarse k-mesh, since r²SCAN may not hold this insulator's state.", "Elastic constants in GPa (atoms relaxed under strains of about 1%, x along a and y in the plane of a and b, averaged over magnetic domains): C₁₁ = 273, C₁₂ = 85.4, C₁₃ = 130, C₃₃ = 520, C₄₄ = 27.6, C₁₄ = −3.0.", "A polycrystal, by Hill's mean: bulk modulus 184 GPa, shear modulus 63.5 GPa, Young's modulus 171 GPa, Poisson's ratio 0.35. The crystal is so anisotropic that the mean is only a rough guide, since Reuss's and Voigt's bounds put the shear modulus between 49.1 and 77.9 GPa."]}, "run_times": {"this_calculation": ["r²SCAN0 relaxation in a fixed cell for the elastic constants, 9 runs (16 atoms, 36 k-points, spin-polarised): from 4.0 min (4 steps) to 23 min (7 steps) on 16 vCPUs, summing to 1.7 h."]}}